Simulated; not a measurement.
{"material": "amorphous C₈₂Si₁₈ at 2.931 g/cm³", "nominal_atomic_percent": {"C": 82.0, "Si": 18.0}, "how_its_cells_were_made": "Learned potentials (NEPs) cooled 6 melts of about 100 atoms (starting temperature 4500 to 4700 K) at 41 to 160 K/ps, at the stated density. Of several coolings of each, the amorphous one of lowest energy was annealed by the learned potential PET-MAD. The amorphous ones were 4 from NEP89. VASP, in r²SCAN+rVV10 without spin, then relaxed each glass's atoms at 0 K. Springs hindered gas molecules from forming while it was hot. The density is an input. So fast a quench leaves far more dangling bonds than a real film has, and the composition may really crystallise or unmix.", "cell": "Number 1 of 4. One cell's values scatter about the glass's.", "atoms_in_the_cell": {"C": 82, "Si": 18}, "structure": {"method": "A learned potential's quench, last relaxed in r²SCAN+rVV10 by our DFT code.", "cubic_cell_side_angstrom": 9.452, "positions_angstrom": {"C": [[1.82, 4.52, 7.86], [2.59, 8.17, 8.24], [9.31, 7.44, 6.84], [3.66, 1.03, 8.63], [2.07, 0.27, 6.68], [5.25, 8.9, 0.72], [1.41, 7.4, 0.71], [2.36, 7.27, 4.8], [3.39, 0.11, 2.87], [8.28, 4.64, 7.63], [1.29, 3.86, 0.73], [5.23, 2.4, 6.68], [3.05, 0.62, 1.51], [0.21, 3.7, 5.35], [2.83, 2.79, 6.43], [4.85, 0.12, 3.08], [2.18, 3.41, 3.25], [1.22, 5.7, 2.43], [1.59, 2.9, 1.86], [8.9, 6.21, 0.03], [5.21, 0.54, 4.45], [4.57, 2.88, 4.43], [7.12, 6.22, 2.46], [8.76, 1.54, 6.16], [4.42, 5.07, 0.58], [0.33, 2.13, 2.34], [8.38, 8.9, 1.78], [4.26, 0.61, 0.57], [4.06, 2.76, 1.81], [2.32, 4.96, 3.35], [2.74, 2.13, 1.25], [1.89, 8.43, 9.44], [5.69, 7.26, 8.55], [8.14, 5.1, 8.97], [1.88, 0.28, 0.64], [8.32, 0.62, 4.99], [3.85, 5.19, 2.96], [6.32, 9.37, 9.21], [1.79, 5.86, 8.26], [1.35, 3.55, 8.77], [3.2, 5.22, 5.85], [5.29, 7.61, 5.04], [5.01, 1.93, 0.95], [1.01, 6.17, 0.03], [4.37, 6.46, 0.98], [3.54, 2.56, 3.36], [8.77, 0.81, 7.49], [4.94, 7.5, 0.24], [4.65, 4.54, 8.77], [3.23, 9.36, 7.63], [6.6, 8.35, 8.33], [2.66, 4.11, 6.72], [5.85, 1.97, 4.47], [2.08, 5.63, 4.81], [7.69, 2.67, 6.2], [6.3, 2.27, 5.89], [4.46, 4.26, 1.84], [7.31, 4.2, 0.23], [7.3, 9.07, 5.52], [7.17, 0.29, 2.18], [4.13, 6.6, 2.43], [0.64, 5.11, 5.13], [5.8, 9.05, 2.18], [6.02, 8.91, 5.1], [7.73, 3.39, 7.52], [3.57, 6.5, 6.67], [3.47, 9.2, 6.15], [3.88, 0.83, 5.18], [1.31, 2.11, 8.34], [3.7, 7.66, 5.64], [2.61, 6.85, 7.71], [8.28, 3.57, 5.06], [0.2, 9.42, 4.48], [2.99, 1.14, 3.9], [1.73, 1.86, 6.81], [1.32, 7.27, 2.15], [2.36, 1.51, 9.28], [7.11, 3.03, 8.81], [1.16, 5.15, 1.08], [4.03, 2.24, 5.76], [0.0, 1.27, 8.57], [0.62, 2.29, 5.83]], "Si": [[5.19, 5.85, 7.56], [7.98, 8.59, 7.16], [1.17, 1.64, 4.04], [8.98, 5.8, 3.53], [6.61, 4.48, 1.92], [4.66, 4.72, 4.65], [5.71, 7.25, 3.17], [6.76, 1.54, 0.5], [4.93, 2.67, 8.49], [1.03, 8.37, 5.8], [2.81, 7.76, 3.08], [7.37, 1.5, 3.57], [8.41, 3.4, 3.12], [0.09, 0.74, 1.01], [7.94, 7.24, 1.12], [8.79, 5.83, 6.29], [6.38, 6.0, 5.57], [9.38, 8.13, 3.21]]}}, "density": {"method": "It's an input.", "g_per_cm3": 2.93}, "pressure": {"method": "The static pressure at that density, in r²SCAN+rVV10 by our DFT code.", "known_error": "It was within 1.5 GPa of VASP's in 19 films. It depends on the quench, and isn't a prediction of a deposited film's stress.", "gpa": 1.2}, "thermal_conductivity": {"method": "Calculated by the harmonic theory of Allen and Feldman, in r²SCAN+rVV10 without spin, by our plane-wave PAW DFT code. That relaxed the cell's atoms again at its volume, to 0.003 eV/Å, and found its force constants by perturbation theory, at 500 eV and the k-point (¼, ¼, ¼). They were interpolated to 4×4×4 wavevectors. The long-ranged forces of the Born charges are left out in this cell, where the filled and empty levels at that k-point, which may be a defect's, lie within 0.5 eV, and the levels there are smeared by 0.05 eV. A mode's diffusivity sums its couplings to the others by the heat flux, and we gave that sum's delta function a Gaussian's standard deviation of 2.4 meV, which is four spacings of the lower half of the modes. The modes have Bose–Einstein statistics, and the structure is frozen at every temperature. Anharmonicity, the long free paths of sound waves, any electrons' heat and a film's interfaces are left out.", "known_error": "It failed its check, and can read far too low. For 17 films of silicon nitride, silicon and carbon at room temperature, it gave a median 0.7 of the measured value, and 0.4 to 1.0 for eight in ten. It told them apart no better than one constant does. Hydrogenated silicon came out at a third of the measured value, and a bulk diamond-like carbon at under a tenth. Three carbon films read 0.8 to 1.5 at room temperature, and 0.4 to 0.9 at 100 K.", "cautions": ["Some of these results are doubtful; see the notes after them."], "at_300_k_w_per_m_k": 1.42, "along_x_y_and_z_at_300_k_w_per_m_k": [1.1, 1.67, 1.47], "by_temperature_w_per_m_k": {"100 K": 0.419, "150 K": 0.733, "200 K": 1.01, "250 K": 1.24, "300 K": 1.42, "400 K": 1.67, "500 K": 1.83, "600 K": 1.93}, "notes_on_the_results": {"cautions": ["In this cell, halving or doubling the Gaussian changes the value at 100 K by 22%."]}}, "notes_on_the_results": {"remarks": ["2 of the 6 melts ended with crystallites or stacked layers, and are left out."]}, "run_times": ["r²SCAN+rVV10 relaxation, perturbation theory and Allen–Feldman sums in our DFT code (100 atoms): 385 s on 16 vCPUs (AMD EPYC)."]}